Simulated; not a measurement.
{"formula": "Cu2O(SO4)", "space_group": "C2/m", "property": "relaxed structure and ground state", "method": {"name": "LDA", "program": "dft", "in_general": "The crystal is relaxed with density functional theory in a plane-wave PAW code, using LDA, the local density approximation, with spin. DFT starts from a learned potential's guess (PET-MAD or PET-OMat) where that lies near the starting structure, and from the starting structure too where the guess goes far. A few collinear magnetic orders are tried wherever a moment survives, and the relaxation keeps the starting symmetry unless such an order lowers it. All this is at 0 K, for perfectly ordered crystals, without zero-point energy, spin–orbit coupling, a Hubbard U or long-range dispersion forces.", "caveats": ["The ground state's runs didn't search the filling of the open d or f shell, so a state of lower energy, perhaps with a gap, may have been missed.", "Its PAW files were made for PBE, and in tests two programs' LDA formation energies typically differed by 0.01 eV per atom, and by 0.02 in oxides."]}, "caution": "Some of these results are doubtful; see the notes after them.", "structure": {"cell": {"a": 9.135, "b": 6.197, "c": 7.526, "beta": 121.93}, "sites": [["Cu", "4e", 0.25, 0.25, 0], ["Cu", "4i", 0.0781, 0, 0.2218], ["S", "4i", 0.4094, 0, 0.6886], ["O", "4i", 0.1494, 0, 0.0202], ["O", "4i", 0.3014, 0, 0.4595], ["O", "4i", 0.3118, 0, 0.7909], ["O", "8j", 0.0234, 0.3036, 0.7494]], "relaxed_in": "LDA", "starting_structure": "a measured one from the Crystallography Open Database", "before_relaxation": {"space_group": "C2/m", "cell": {"a": 9.37, "b": 6.319, "c": 7.639, "beta": 122.34}, "sites": [["Cu", "4e", 0.25, 0.25, 0], ["Cu", "4i", 0.0721, 0, 0.2182], ["S", "4i", 0.3976, 0, 0.6843], ["O", "4i", 0.1514, 0, 0.0217], ["O", "4i", 0.2947, 0, 0.4593], ["O", "4i", 0.2962, 0, 0.7768], ["O", "8j", 0.0084, 0.3094, 0.7502]]}}, "values": {"volume_Å3_per_atom": 11.3, "density_g_per_cm3": 4.39, "formation_energy_eV_per_atom": -1.184, "band_gap_eV": 0.0, "magnetic_order": "antiferromagnetic", "net_spin_moment_μB_per_formula_unit": 0.0, "largest_atomic_spin_moment_μB": 0.4}, "measured": ["Measured at an unlisted temperature: a = 9.370 Å, b = 6.319 Å, c = 7.639 Å and β = 122.34° (Effenberger, Monatshefte für Chemie - Chemical Monthly, 1985; COD 9009694). The relaxed volume is 5.4% smaller. In the measured cell, the relaxed fractional coordinates put every atom within 0.15 Å of its measured place."], "notes_on_the_results": {"notes": ["Relaxed Cu₂O(SO₄): space group C2/m, 16 atoms in the primitive cell, 11.30 Å³ per atom, 4.39 g/cm³", "Neighbours: Cu1 has 6 O (2 at 1.85, 2 at 1.95 and 2 at 2.48 Å) [CuO₆ octahedron, uneven bonds, angles 80 to 100°]. Cu2 has 5 O at 1.87 to 2.16 Å [distorted CuO₅ trigonal bipyramid]. S has 4 O (1 at 1.45, 1 at 1.46 and 2 at 1.51 Å). O1 has 4 Cu (2 at 1.85, 1 at 1.91 and 1 at 1.94 Å). O2 has 1 S at 1.46 Å and 1 Cu at 1.87 Å (S–O–Cu 147°). O3 has 1 S at 1.45 Å and 2 Cu at 2.48 Å. O4 has 1 S at 1.51 Å and 2 Cu at 1.95 and 2.16 Å. The shortest Cu–Cu distance is 2.85 Å.", "Formation energy: −1.184 eV per atom, from fcc Cu (space group Fm-3m), orthorhombic S₈ (space group Fddd) and O₂ molecules.", "Magnetism: antiferromagnetic, with no net moment. Spins are parallel out to 2.85 Å, and opposed in half of the Cu1–Cu2 pairs at 2.98 Å and in all of the Cu1–Cu1 pairs at 3.10 Å. The spins form (010) layers 1.5 Å apart, two up and two down. The moments within atomic spheres, whose radii are about 0.4 of each atom's shortest bond and so grow with it, are Cu1 ±0.23, Cu2 ±0.40, O1 ±0.19 μB.", "This is the lowest state found from 15 collinear starts. On the structure relaxed from parallel spins, rougher runs with fewer k-points give the states these energies in meV per Cu, by the share of pairs that are opposed: this order (none of Cu2–Cu2 at 2.82 Å, half of Cu1–Cu2 at 2.99 Å, all of Cu2–Cu2 at 4.81 Å and none at 5.13 Å), −4.2; none of Cu2–Cu2 at 2.82 Å, half of Cu1–Cu2 at 2.99 Å, none of Cu2–Cu2 at 4.81 Å and all at 5.13 Å, −3.6; parallel (0.3 μB on only half of the Cu), 0; all of Cu2–Cu2 at 2.82 Å, all at 4.81 Å and all at 5.13 Å (0.3 μB on only half of the Cu), +0.8. With each relaxed and with the full k-points, this state lies 6.5 meV per Cu below parallel spins. The list leaves out further states, from +0.9 up.", "This order shifts atoms by up to 0.02 Å, which is averaged out in the structure above.", "Band gap (LDA): none, or under 0.05 eV, as the valence and conduction bands touch or nearly do. The density of states at the Fermi level, averaged over about 0.1 eV, is 0.18 per eV per atom."]}, "run_times": {"this_calculation": ["LDA single point, 6 runs (16 atoms): from 7 s (48 k-points, spin-polarised) to 26 s (120 k-points, spin-polarised, light settings) on 4 vCPUs, summing to 83 s.", "LDA single point, 14 runs (spin-polarised): from 6 s (16 atoms, 120 k-points, light settings) to 24 s (32 atoms, 64 k-points, light settings) on 16 vCPUs, summing to 3.1 min.", "LDA relaxation, 4 runs (spin-polarised): from 21 s (16 atoms, 216 k-points, 7 steps) to 69 s (32 atoms, 120 k-points, 7 steps) on 16 vCPUs, summing to 3.1 min.", "LDA single point with band energies, 2 runs (32 atoms, 256 k-points, spin-polarised): 64 s (bands at 17 k-points) and 2.2 min (bands at 176 k-points) on 16 vCPUs (AMD EPYC).", "Together these used 2.6 vCPU-hours."]}}